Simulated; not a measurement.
{"formula": "Ba5RhBr5", "space_group": "C2/m", "property": "relaxed structure and formation energy", "method": {"name": "r²SCAN+rVV10", "program": "dft"}, "notes": ["A learned potential took the relaxation's first steps, and DFT finished it. No distortion of lower symmetry was looked for, except any that an order of spins or orbitals brings, so the crystal may be unstable against one.", "The hull is built from a list of measured and predicted phases of these elements, in the same method. Most of those were relaxed by a learned potential and then loosely by DFT, which in a few left the potential's cell as it was.", "In our tests the cohesive energies of 22 transition metals missed by 0.4 eV per atom on average, and a compound carries its elements' errors in proportion.", "A label such as Ba1 counts that element's sites, in the structure's order.", "The formation energy is relative to bcc Ba, fcc Rh and solid Br₂.", "Our list of phases has no other structure of this formula, so none was compared.", "Its gap is called direct or indirect in the zone of the magnetic cell, which is twice as large as the crystal's primitive cell and folds its bands.", "r²SCAN+rVV10 can choose the wrong magnetic order, or give one to a crystal that really has none."], "caution": "Some of these results are doubtful; see the notes after them.", "values": {"formation_energy_eV_per_atom": -1.767, "energy_above_hull_meV_per_atom": 44, "cohesive_energy_eV_per_atom": 3.98, "band_gap_eV": 0.23, "gap_is_direct": true, "least_direct_gap_eV": 0.23, "density_g_per_cm3": 4.46, "volume_Å3_per_atom": 40.21, "magnetic_order": "antiferromagnetic", "kind_of_order_is_decided_in_this_method": true, "net_moment_μB_per_formula_unit": 0.0, "dimensions_of_bonding": 3, "is_polar": false, "nearest_neighbours_Å": {"Ba–Rh": 2.82, "Ba–Br": 3.28}, "neighbours": {"Ba1": "2 Rh at 3.29 Å and 4 Br (2 at 3.39 and 2 at 3.58 Å)", "Ba2 and Ba3": "1 Rh at 2.82 to 3.15 Å and 5 Br at 3.28 to 3.48 Å", "Rh": "6 Ba (2 at 2.82, 2 at 3.15 and 2 at 3.29 Å) [octahedron, uneven bonds]", "Br1": "4 Ba (2 at 3.28 and 2 at 3.29 Å)", "Br2": "5 Ba at 3.31 to 3.39 Å", "Br3": "5 Ba at 3.34 to 3.58 Å"}, "lowest_mixture_of_other_formulas": [{"formula": "BaBr2", "space_group": "Pnma", "share_of_atoms": 0.477, "formation_energy_eV_per_atom": -2.556, "structure_is_from": "the Materials Project"}, {"formula": "Ba3RhBr2", "space_group": "Immm", "share_of_atoms": 0.409, "formation_energy_eV_per_atom": -1.396, "structure_is_from": "Alexandria"}, {"formula": "Ba4Rh", "space_group": "P3_121", "share_of_atoms": 0.114, "formation_energy_eV_per_atom": -0.175, "structure_is_by_analogy": true}], "energy_above_that_mixture_meV_per_atom": 44}, "structure": {"cell": {"a": 15.11, "b": 6.576, "c": 9.315, "beta": 107.12}, "sites": [["Ba", "2a", 0, 0, 0], ["Ba", "4i", 0.3467, 0, 0.6862], ["Ba", "4i", 0.3639, 0, 0.1519], ["Rh", "2b", 0, 0.5, 0], ["Br", "2d", 0, 0.5, 0.5], ["Br", "4i", 0.1777, 0, 0.8461], ["Br", "4i", 0.1928, 0, 0.333]], "relaxed_in": "r²SCAN+rVV10", "before_relaxation": {"source": "a calculated one from the Alexandria database", "space_group": "C2/m", "cell": {"a": 15.566, "b": 6.651, "c": 9.474, "beta": 107.83}, "sites": [["Ba", "2a", 0, 0, 0], ["Ba", "4i", 0.3511, 0, 0.6928], ["Ba", "4i", 0.3617, 0, 0.1556], ["Rh", "2b", 0, 0.5, 0], ["Br", "2d", 0, 0.5, 0.5], ["Br", "4i", 0.181, 0, 0.8471], ["Br", "4i", 0.1946, 0, 0.3341]]}}, "notes_on_the_results": {"notes": ["Through its 4 Br, Ba1 shares edges with 2 Ba, and corners with 12 Ba (Ba–Br–Ba 80 to 178°). Through its 5 Br, Ba2 shares edges with 5 Ba, and corners with 9 Ba (Ba–Br–Ba 79 to 180°). Through its 5 Br, Ba3 shares edges with 6 Ba, and corners with 7 Ba (Ba–Br–Ba 79 to 180°). That count leaves out Rh.", "In its magnetic order, a distortion strains the crystal by up to 0.2% and shifts atoms by up to 0.01 Å, which is averaged out in the structure that is given.", "In r²SCAN+rVV10, a gap as narrow as this crystal's is often half the real one, or less."], "on_the_method": {"known_error": "On compounds with a large volume per atom in our tests, it missed measured formation enthalpies by 0.06 eV per atom and volumes by 1.7% on average. Its competing phases and elements may have used any of our builds. Put on one zero, their energies agreed within 0.13 meV per atom in nine of ten, but about one magnetic run in fifty ended in another state."}}, "run_times": {"relaxation_and_ground_state": ["The learned potential PET-MAD, first guess at the structure, which DFT may not use (11 atoms): 16 s on 4 vCPUs (Intel Xeon).", "r²SCAN+rVV10 single point, 2 runs (11 atoms): 27 s (48 k-points, light settings) and 57 s (30 k-points, spin-polarised) on 4 vCPUs (Intel Xeon).", "r²SCAN+rVV10 single point, 10 runs (spin-polarised, light settings): from 9 s (11 atoms, 48 k-points) to 27 s (22 atoms, 24 k-points) on 16 vCPUs, summing to 2.4 min.", "r²SCAN+rVV10 relaxation, 6 runs: from 15 s (11 atoms, 240 k-points, spin-polarised, 2 steps) to 89 s (22 atoms, 24 k-points, spin-polarised, 6 steps) on 16 vCPUs, summing to 4.2 min.", "r²SCAN+rVV10 single point with band energies, 2 runs (22 atoms, 48 k-points, spin-polarised): 1.8 min (bands at 38 k-points) and 2.5 min (bands at 116 k-points) on 16 vCPUs (Intel Xeon).", "Together these used 3.0 vCPU-hours."]}}